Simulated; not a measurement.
{"formula": "Ca2Ru2O7", "space_group": "Fd-3m", "property": "shifts of the vibrations at Γ with pressure", "method": {"name": "harmonic modes at Γ, from force constants by displacements in r²SCAN, in cells with 1% less and more volume, with the shape and atoms relaxed, in the same magnetic order", "program": "The DFT code, with our own scripts for the modes and their slopes", "known_error": "We haven't tested a magnet's slopes against measurement, but in 14 insulators without moments, half of 62 measured slopes, all under 10 cm⁻¹ per GPa, were met within 0.4."}, "notes": ["A Grüneisen parameter is −d ln ν/d ln V, and a slope is that times the frequency over the bulk modulus, both at zero pressure and 0 K.", "In our tests, two codes' Grüneisen parameters differed by up to 0.15 for lines above 170 cm⁻¹, and mostly by up to 0.4 for those from 90 to 150, and none under 90 was compared. For a line near 90 cm⁻¹ that pressure softens fast, they were −5.9 and −4.4.", "Polar modes are taken at their transverse frequencies.", "The magnetic order lowers the symmetry, and so splits some lines. Their means are given.", "The remaining notes are on the crystal's structure and ground state.", "A real form can lie above another if it is made at high pressure or temperature. DFT can also misrank two forms, as r²SCAN puts rutile above anatase, and hcp Co above bcc.", "r²SCAN can choose the wrong magnetic order, or give one to a crystal that really has none."], "caution": "The crystal's structure or ground state is in some doubt; see the notes after the results.", "values": {"highest_mode_slope_cm-1_per_GPa": 6.4, "highest_mode_gruneisen_parameter": 1.41, "least_gruneisen_parameter_of_modes_from_50_cm-1": 0.28, "modes": [{"frequency_cm-1": 116, "symmetry": "T2u", "allowed_in": "neither Raman nor infrared", "gruneisen_parameter": 2.0, "slope_cm-1_per_GPa": 1.4, "kinetic_energy_and_motion": "Ca 77%, Ru 19%"}, {"frequency_cm-1": 130, "symmetry": "T1u", "allowed_in": "infrared", "gruneisen_parameter": 1.9, "slope_cm-1_per_GPa": 1.4, "kinetic_energy_and_motion": "Ca 57%, Ru 29%"}, {"frequency_cm-1": 141, "symmetry": "Eu", "allowed_in": "neither Raman nor infrared", "gruneisen_parameter": 1.4, "slope_cm-1_per_GPa": 1.2, "kinetic_energy_and_motion": "Ca 75%, Ru 21%"}, {"frequency_cm-1": 146, "symmetry": "T2u", "allowed_in": "neither Raman nor infrared", "gruneisen_parameter": 2.2, "slope_cm-1_per_GPa": 1.9, "kinetic_energy_and_motion": "Ru 72%, Ca 23%"}, {"frequency_cm-1": 191, "symmetry": "T1u", "allowed_in": "infrared", "gruneisen_parameter": 0.96, "slope_cm-1_per_GPa": 1.1, "kinetic_energy_and_motion": "Ca 77%, O 19%"}, {"frequency_cm-1": 212, "symmetry": "Eu", "allowed_in": "neither Raman nor infrared", "gruneisen_parameter": 1.19, "slope_cm-1_per_GPa": 1.5, "kinetic_energy_and_motion": "O 46%, Ru 33%, Ca 21%"}, {"frequency_cm-1": 219, "symmetry": "T1g", "allowed_in": "neither Raman nor infrared", "gruneisen_parameter": 0.38, "slope_cm-1_per_GPa": 0.5, "kinetic_energy_and_motion": "O 100%"}, {"frequency_cm-1": 247, "symmetry": "T1u", "allowed_in": "infrared", "gruneisen_parameter": 0.92, "slope_cm-1_per_GPa": 1.4, "kinetic_energy_and_motion": "Ru 54%, O 40%"}, {"frequency_cm-1": 272, "symmetry": "T2g", "allowed_in": "Raman", "gruneisen_parameter": 0.81, "slope_cm-1_per_GPa": 1.3, "kinetic_energy_and_motion": "O 100%"}, {"frequency_cm-1": 283, "symmetry": "T2u", "allowed_in": "neither Raman nor infrared", "gruneisen_parameter": 1.1, "slope_cm-1_per_GPa": 1.9, "kinetic_energy_and_motion": "O 93%"}, {"frequency_cm-1": 305, "symmetry": "Eg", "allowed_in": "Raman", "gruneisen_parameter": 1.24, "slope_cm-1_per_GPa": 2.3, "kinetic_energy_and_motion": "O 100%"}, {"frequency_cm-1": 354, "symmetry": "A2u", "allowed_in": "neither Raman nor infrared", "gruneisen_parameter": 1.33, "slope_cm-1_per_GPa": 2.8, "kinetic_energy_and_motion": "Ru 87%"}, {"frequency_cm-1": 370, "symmetry": "A2u", "allowed_in": "neither Raman nor infrared", "gruneisen_parameter": 1.21, "slope_cm-1_per_GPa": 2.7, "kinetic_energy_and_motion": "Ca 86%"}, {"frequency_cm-1": 370, "symmetry": "T1u", "allowed_in": "infrared", "gruneisen_parameter": 0.51, "slope_cm-1_per_GPa": 1.1, "kinetic_energy_and_motion": "O 82%, Ru 18%"}, {"frequency_cm-1": 390, "symmetry": "T1u", "allowed_in": "infrared", "gruneisen_parameter": 2.05, "slope_cm-1_per_GPa": 4.8, "kinetic_energy_and_motion": "O 54%, Ru 28%, Ca 18%; stretches Ru–O"}, {"frequency_cm-1": 405, "symmetry": "T2g", "allowed_in": "Raman", "gruneisen_parameter": 1.08, "slope_cm-1_per_GPa": 2.6, "kinetic_energy_and_motion": "O 100%"}, {"frequency_cm-1": 426, "symmetry": "T1u", "allowed_in": "infrared", "gruneisen_parameter": 2.13, "slope_cm-1_per_GPa": 5.4, "kinetic_energy_and_motion": "O 75%, Ca 20%"}, {"frequency_cm-1": 437, "symmetry": "Eu", "allowed_in": "neither Raman nor infrared", "gruneisen_parameter": 1.02, "slope_cm-1_per_GPa": 2.6, "kinetic_energy_and_motion": "O 50%, Ru 46%"}, {"frequency_cm-1": 451, "symmetry": "A2u", "allowed_in": "neither Raman nor infrared", "gruneisen_parameter": 0.28, "slope_cm-1_per_GPa": 0.7, "kinetic_energy_and_motion": "O 92%"}, {"frequency_cm-1": 483, "symmetry": "T2g", "allowed_in": "Raman", "gruneisen_parameter": 1.07, "slope_cm-1_per_GPa": 3.1, "kinetic_energy_and_motion": "O 100%"}, {"frequency_cm-1": 487, "symmetry": "A1g", "allowed_in": "Raman", "gruneisen_parameter": 0.63, "slope_cm-1_per_GPa": 1.8, "kinetic_energy_and_motion": "O 100%"}, {"frequency_cm-1": 510, "symmetry": "T1u", "allowed_in": "infrared", "gruneisen_parameter": 2.0, "slope_cm-1_per_GPa": 6.1, "kinetic_energy_and_motion": "O 88%; stretches Ru–O"}, {"frequency_cm-1": 579, "symmetry": "T2u", "allowed_in": "neither Raman nor infrared", "gruneisen_parameter": 2.45, "slope_cm-1_per_GPa": 8.5, "kinetic_energy_and_motion": "O 98%; stretches Ru–O"}, {"frequency_cm-1": 622, "symmetry": "T1g", "allowed_in": "neither Raman nor infrared", "gruneisen_parameter": 1.99, "slope_cm-1_per_GPa": 7.4, "kinetic_energy_and_motion": "O 100%; stretches Ru–O"}, {"frequency_cm-1": 759, "symmetry": "T2g", "allowed_in": "Raman", "gruneisen_parameter": 1.41, "slope_cm-1_per_GPa": 6.4, "kinetic_energy_and_motion": "O 100%; stretches Ru–O"}], "bulk_modulus_GPa": 168}, "structure": {"origin_choice": 2, "cell": {"a": 10.196}, "sites": [["Ca", "16c", 0, 0, 0], ["Ru", "16d", 0.5, 0.5, 0.5], ["O", "8a", 0.125, 0.125, 0.125], ["O", "48f", 0.4311, 0.125, 0.125]], "relaxed_in": "r²SCAN", "starting_structure": "a calculated one from the Materials Project"}, "ground_state": {"method": "r²SCAN", "program": "dft", "energy_above_hull_meV_per_atom": 9, "magnetic_order": "antiferromagnetic"}, "notes_on_the_results": {"notes": ["A separate calculation of its harmonic spectrum, by frozen waves, found no imaginary mode at its own wavevectors.", "The remaining notes are on the crystal's structure and ground state.", "The crystal lies 9 meV per atom above another structure of this formula, one built by analogy with a form of Ca₂Os₂O₇, in space group Ima2.", "In its magnetic order, a distortion shifts atoms by up to 0.05 Å, which is averaged out in the structure that is given.", "Without a U, the gap in r²SCAN of a compound with moments on an open d shell can be several times too narrow.", "The ground state leaves out spin–orbit coupling, which is strong on Ru, and can change or remove the moments, and with them the order and any gap."]}, "run_times": {"this_property": ["r²SCAN relaxation in a fixed cell, 5 runs (44 atoms, 72 k-points, spin-polarised): from 39 s (1 step) to 1.8 min (7 steps) on 16 vCPUs (AMD EPYC), summing to 5.5 min.", "r²SCAN finite-difference Γ-point phonons with their ground state, 3 runs (44 atoms, 72 k-points, spin-polarised): 61 to 65 min each on 16 vCPUs (AMD EPYC), summing to 3.2 h.", "Together these used 52 vCPU-hours."]}}